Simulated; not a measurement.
{"formula": "Na2AgCeBr6", "space_group": "C2", "property": "effective masses", "method": {"name": "r²SCAN+U without spin–orbit coupling or phonons, as the bare bands' conductivity masses, averaged over each edge's carriers at 300 K", "program": "The DFT code and BoltzTraP2 26.3.1"}, "notes": ["A carrier's mass is the harmonic mean over directions.", "The distance to the next band is the least at one k-point, among the states within 0.1 eV of the edge.", "A density-of-states mass is that of one band with both spins which would hold as many carriers.", "The moments are held in their order, which a real crystal may have lost at 300 K. Another order, even of nearly the same energy, can halve or double a heavy mass.", "Values are capped at 50 mₑ. A heavier mass is only rough, and the interpolation's noise can make it far too light.", "These masses can depend strongly on the U, and with the same U two codes differed by a quarter in one of our tests. Real carriers in such a crystal may hop as small polarons, which are left out.", "Coordinates of k are in the reciprocal axes of the conventional cell.", "The remaining notes are on the crystal's structure and ground state.", "In our tests on UO₂, CeO₂ and CeF₃, the gap in r²SCAN+U was about 1 to 3 eV too narrow (against the measured gaps in Chen and Kaltsoyannis, J. Phys. Chem. C 126, 11426, 2022; Lukens et al., Chemical Science, 2023; and Itoh et al., Journal of Luminescence, 2009).", "r²SCAN+U can choose the wrong magnetic order, or give one to a crystal that really has none."], "caution": "Some of these results are doubtful; see the notes after them.", "structure": {"cell": {"a": 7.485, "b": 12.823, "c": 6.969, "beta": 110.56}, "sites": [["Na", "2a", 0, 0, 0], ["Na", "2a", 0, 0.3332, 0], ["Ag", "2b", 0, 0.8311, 0.5], ["Ce", "2a", 0, 0.662, 0], ["Br", "4c", 0.2332, 0.8294, 0.2542], ["Br", "4c", 0.25, 0.4974, 0.2442], ["Br", "4c", 0.2531, 0.1704, 0.2447]], "relaxed_in": "r²SCAN+U (U = 1 eV on Ce)", "starting_structure": "a calculated one, made by putting other elements into a structure from the Materials Project or the Crystallography Open Database and relaxing it with the learned potential PET-OMat"}, "values": {"electron_mass_mₑ": "over 50", "electron_masses_by_direction_mₑ": {"at 4° from [101]": "over 50", "along b": "over 50", "along [10−1]": "over 50"}, "electron_density_of_states_mass_mₑ": 28, "effective_density_of_conduction_states_at_300_K_per_cm3": 3.7e+21, "conduction_bottom_at": "zone-boundary point k = (0, 1, 0.5)", "distance_to_the_next_conduction_band_of_its_spin_eV": 0.01, "distance_to_the_conduction_bottom_of_the_other_spin_eV": 0.86, "hole_mass_mₑ": "over 50", "hole_masses_by_direction_mₑ": {"at 9° from the normal to the ab plane": "over 50", "at 9° from a": "over 50", "along b": "over 50"}, "hole_density_of_states_mass_mₑ": 25, "effective_density_of_valence_states_at_300_K_per_cm3": 3.1e+21, "valence_top_at": "zone-boundary point k = (0, 1, 0)", "distance_to_the_next_valence_band_of_its_spin_eV": 0.68, "distance_to_the_valence_top_of_the_other_spin_eV": 0.68}, "ground_state": {"method": "r²SCAN+U", "program": "dft", "energy_above_hull_meV_per_atom": 25, "magnetic_order": "ferromagnetic", "kind_of_order_is_decided_in_this_method": false}, "notes_on_the_results": {"notes": ["Electrons, whose edge lies at the zone-boundary point k = (0, 1, 0.5): 150 mₑ at 4° from [101], 260 along b and 700 along [10−1], with a harmonic mean of 250. Their density-of-states mass, that of one band with both spins which would hold as many carriers as all their valleys do, is 27.8 mₑ. At the edge's own wavevector, the next band of its spin lies 0.03 eV higher. Among the states within 0.1 eV of the edge, that vertical distance falls to about 0.01 eV. The other spin's edge lies about 0.86 eV higher.", "The valence band comes within 0.02 eV of its top at the zone-boundary point k = (0, 1, 0.5) too.", "Holes, whose edge lies at the zone-boundary point k = (0, 1, 0): 19000 mₑ at 9° from the normal to the ab plane, 52000 at 9° from a and 81000 along b, with a harmonic mean of 36000. Their band comes within 0.02 eV of that edge at the zone-boundary point k = (0, 1, 0.5), where the gap counts as direct. Their density-of-states mass, that of one band with both spins which would hold as many carriers as all their valleys do, is 24.6 mₑ. At the edge's own wavevector, the next band of its spin lies 0.73 eV lower. Among the states within 0.1 eV of the edge, that vertical distance falls to about 0.68 eV. The other spin's edge lies about 0.68 eV lower.", "HSE06 puts the conduction bottom at Γ, so the electrons' masses may differ from these.", "HSE06 puts the valence top near k = (0.33, 1, 0), so the holes' masses may differ from these.", "The gap of these bands, 2.13 eV, is well under HSE06's, 4.58, so their edges may be other states than the real ones, or have other shapes.", "The conduction band may be cerium's 4f, which r²SCAN misplaces.", "The interpolation failed our checks on a uniform k-mesh of 180 points, so these masses are from one of 576, with any finer points near the band edges.", "The remaining notes are on the crystal's structure and ground state.", "The magnetic order is undecided, since the lowest states are too close to rank with confidence."], "on_the_method": {"known_error": "We have no test on magnets or on bands as narrow as its electrons' and holes', whose masses depend strongly on the functional and the U, and whose real carriers often hop as small polarons."}}, "run_times": {"this_property": ["r²SCAN+U single point with band energies, 10 runs (10 atoms, 160 k-points, spin-polarised): from 42 s (bands at 36 k-points) to 4.3 min (bands at 320 k-points) on 16 vCPUs, summing to 21 min.", "BoltzTraP2, band interpolation and Boltzmann transport, 2 runs (10 atoms, 4 bands): 3 s (165 irreducible k-points) and 4 s (55 irreducible k-points) on 4 vCPUs (AMD EPYC).", "Together these used 5.7 vCPU-hours."]}}